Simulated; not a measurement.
{"formula": "CmNiPb", "space_group": "Pnma", "property": "relaxed structure and formation energy", "method": {"name": "r²SCAN", "program": "dft", "known_error": "On compounds of Pa to Cm in our tests, with or without rVV10, it missed over 50 measured formation enthalpies by 0.07 to 0.08 eV per atom and 147 volumes by 2.2% on average."}, "notes": ["DFT took every step of the relaxation. No distortion of lower symmetry was looked for, except any that an order of spins or orbitals brings, so the crystal may be unstable against one.", "The values with spin–orbit coupling rest on a further run, with no atom moved and the spins started along c. All the others leave it out. With Pa to Cm we haven't tested the coupling's effect on the formation energy, which can differ much between functionals.", "The hull is built from a list of measured and predicted phases of these elements, in the same method. Most of those were relaxed by a learned potential and then loosely by DFT, which in a few left the potential's cell as it was.", "In our tests the cohesive energies of 22 transition metals missed by 0.4 eV per atom on average, and a compound carries its elements' errors in proportion.", "In our tests the cohesive energies of Th to Cm missed by up to 1 eV per atom.", "Without spin–orbit coupling, which lowers free atoms of Tl, Pb, Bi and Po, the cohesive energy is too high.", "The density takes Cm's mass number as 247.", "The states at the Fermi level are averaged over about 0.1 eV.", "Nearly all the compounds of Cm from which the hull is built are copies of like elements' compounds, so a missing competing phase is likelier than usual.", "Curium has no stable isotope, so this crystal is radioactive.", "r²SCAN can choose the wrong magnetic order in a metal."], "structure": {"cell": {"a": 7.342, "b": 4.616, "c": 7.746}, "sites": [["Cm", "4c", 0.0188, 0.25, 0.1968], ["Ni", "4c", 0.2934, 0.25, 0.9187], ["Pb", "4c", 0.1831, 0.25, 0.5887]], "relaxed_in": "r²SCAN", "before_relaxation": {"source": "a guess, made by putting other elements into another crystal's structure, with its cell estimated from like compounds, by learned potentials and a fit to DFT's volumes", "space_group": "Pnma", "cell": {"a": 7.427, "b": 4.628, "c": 7.711}, "sites": [["Cm", "4c", 0.0159, 0.25, 0.1998], ["Ni", "4c", 0.2952, 0.25, 0.9174], ["Pb", "4c", 0.1868, 0.25, 0.5881]]}}, "values": {"formation_energy_eV_per_atom": -0.377, "energy_above_hull_meV_per_atom": 30, "cohesive_energy_eV_per_atom": 4.13, "band_gap_eV": 0.0, "states_at_fermi_level_per_eV_per_atom": 0.61, "unenhanced_sommerfeld_coefficient_mJ_per_K2_per_mol_of_atoms": 1.44, "density_g_per_cm3": 12.98, "volume_Å3_per_atom": 21.87, "magnetic_order": "antiferromagnetic", "kind_of_order_is_decided_in_this_method": true, "net_moment_μB_per_formula_unit": 0.0, "formation_energy_with_spin_orbit_eV_per_atom": -0.385, "band_gap_with_spin_orbit_eV": 0.0, "states_at_fermi_level_with_spin_orbit_per_eV_per_atom": 0.61, "dimensions_of_bonding": 3, "is_polar": false, "nearest_neighbours_Å": {"Ni–Pb": 2.66, "Cm–Ni": 2.95}, "neighbours": {"Cm": "6 Ni at 2.95 to 3.41 Å and 6 Pb at 3.21 to 3.31 Å", "Ni": "4 Pb (2 at 2.66, 1 at 2.68 and 1 at 2.86 Å) and 6 Cm at 2.95 to 3.41 Å", "Pb": "4 Ni (2 at 2.66, 1 at 2.68 and 1 at 2.86 Å) and 6 Cm at 3.21 to 3.31 Å"}, "shortest_distances_of_other_pairs_Å": {"Cm–Cm": 3.76, "Pb–Pb": 3.8}, "lowest_mixture_of_other_formulas": [{"formula": "CmPb", "space_group": "P4/mmm", "share_of_atoms": 0.433, "formation_energy_eV_per_atom": -0.553, "structure_is_by_analogy": true}, {"formula": "CmNi5", "space_group": "P6/mmm", "share_of_atoms": 0.4, "formation_energy_eV_per_atom": -0.248, "structure_is_by_analogy": true}, {"formula": "Cm3Pb7", "space_group": "Cmmm", "share_of_atoms": 0.167, "formation_energy_eV_per_atom": -0.411, "structure_is_by_analogy": true}], "energy_above_that_mixture_meV_per_atom": 30}, "notes_on_the_results": {"notes": ["The formation energy is relative to antiferromagnetic distorted double hcp Cm, ferromagnetic fcc Ni and fcc Pb.", "Another structure of this formula, one built by analogy with a form of SmPdPb, in space group P-62m, lies 14 meV per atom below the crystal. That structure has a formation energy of −0.391 eV per atom and 21.5 Å³ per atom, and is listed with 9 atoms in its primitive cell. On its own mesh of k-points, that structure's gap is zero in r²SCAN (a full calculation may find another magnetic order).", "The relaxed crystal is itself among the listed phases, one built by analogy with a form of GdNiPb."]}, "run_times": {"relaxation_and_ground_state": ["r²SCAN single point (12 atoms, 45 k-points, spin-polarised): 34 s on 4 vCPUs (AMD EPYC).", "r²SCAN single point, 18 runs (spin-polarised): from 15 s (12 atoms, 168 k-points, light settings) to 2.0 min (24 atoms, 96 k-points, light settings) on 16 vCPUs, summing to 15 min.", "r²SCAN relaxation (12 atoms, 144 k-points, spin-polarised, 8 steps): 3.3 min on 16 vCPUs (Intel Xeon).", "r²SCAN single point with band energies (24 atoms, 160 k-points, bands at 162 k-points, spin-polarised): 7.7 min on 16 vCPUs (Intel Xeon).", "r²SCAN single point with density of states (24 atoms, 32 k-points, 256-point k-mesh for the density of states, spin-polarised): 53 s on 16 vCPUs (AMD EPYC).", "r²SCAN+SOC single point with density of states (24 atoms, 32 k-points, 256-point k-mesh for the density of states): 28 min on 16 vCPUs (AMD EPYC).", "Together these used 15 vCPU-hours."]}}